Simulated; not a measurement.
{"formula": "CuCoV4O12", "space_group": "P1", "property": "electric field gradients and quadrupole couplings", "method": {"name": "r²SCAN+U (U = 2.3 eV on Co and 1 eV on V)", "program": "dft", "known_error": "In our tests on 74 crystals, none a known magnet or with a U, 83 quadrupole couplings lay typically 10% from the measured ones, but small ones can be far off, and in four salts with nearly degenerate d orbitals Fe's Mössbauer splittings were mostly 1.6 to 3 times too large."}, "notes": ["The gradients are for atoms at rest. Vzz is the tensor's principal value of largest size. A coupling is the size of eQVzz/h, for the isotope's tabulated quadrupole moment Q (Stone, IAEA, INDC(NDS)-0833, 2021). A site's number counts its element's sites in the structure's order.", "The gradients are those of the magnetic state, whose order, uneven filling of the orbitals or slight distortion can give a site a gradient or an asymmetry that the structure's symmetry forbids. Where it makes a site's atoms differ, the largest is given. An NQR line leaves out the hyperfine field of that order, which would split it.", "The remaining notes are on the crystal's structure and ground state.", "r²SCAN binds monovalent Cu in oxides too weakly against divalent Cu and the metal, by about 0.1 eV for each Cu atom in our test against measurement. So it makes Cu₂O unstable against CuO and Cu, though the real one is stable.", "r²SCAN+U can choose the wrong magnetic order, or give one to a crystal that really has none.", "With a U, an order of the d orbitals can distort a crystal far more than it really does."], "caution": "Some of these results are doubtful; see the notes after them.", "values": {"sites": {"Cu": {"Vzz_1e21_V_per_m2": -18.5, "asymmetry": 0.07, "Vzz_axis": "at 83° to its shortest bond (to O)", "isotope": "63Cu", "quadrupole_coupling_size_MHz": 98.5, "highest_NQR_line_MHz": 49.3}, "Co": {"Vzz_1e21_V_per_m2": 7.9, "asymmetry": 0.8, "isotope": "59Co", "quadrupole_coupling_size_MHz": 80.3, "highest_NQR_line_MHz": 16.0}, "V1": {"Vzz_1e21_V_per_m2": -3.6, "asymmetry": 0.7, "isotope": "51V", "quadrupole_coupling_size_MHz": 4.53, "highest_NQR_line_MHz": 0.92}, "V2": {"Vzz_1e21_V_per_m2": -3.14, "asymmetry": 0.48, "isotope": "51V", "quadrupole_coupling_size_MHz": 3.95, "highest_NQR_line_MHz": 0.826}, "V3": {"Vzz_1e21_V_per_m2": -3.13, "asymmetry": 0.49, "isotope": "51V", "quadrupole_coupling_size_MHz": 3.93, "highest_NQR_line_MHz": 0.821}, "V4": {"Vzz_1e21_V_per_m2": -3.84, "asymmetry": 0.55, "isotope": "51V", "quadrupole_coupling_size_MHz": 4.83, "highest_NQR_line_MHz": 1.0}, "O1": {"Vzz_1e21_V_per_m2": 4.75, "asymmetry": 0.38, "isotope": "17O", "quadrupole_coupling_size_MHz": 2.94, "highest_NQR_line_MHz": 0.859}, "O2": {"Vzz_1e21_V_per_m2": -4.99, "asymmetry": 0.61, "isotope": "17O", "quadrupole_coupling_size_MHz": 3.09, "highest_NQR_line_MHz": 0.871}, "O3": {"Vzz_1e21_V_per_m2": 3.91, "asymmetry": 0.11, "isotope": "17O", "quadrupole_coupling_size_MHz": 2.42, "highest_NQR_line_MHz": 0.724}, "O4": {"Vzz_1e21_V_per_m2": 3.98, "asymmetry": 0.18, "isotope": "17O", "quadrupole_coupling_size_MHz": 2.46, "highest_NQR_line_MHz": 0.734}, "O5": {"Vzz_1e21_V_per_m2": -3.94, "asymmetry": 0.18, "isotope": "17O", "quadrupole_coupling_size_MHz": 2.44, "highest_NQR_line_MHz": 0.727}, "O6": {"Vzz_1e21_V_per_m2": -3.22, "asymmetry": 0.95, "isotope": "17O", "quadrupole_coupling_size_MHz": 1.99, "highest_NQR_line_MHz": 0.53}, "O7": {"Vzz_1e21_V_per_m2": 3.15, "asymmetry": 0.91, "isotope": "17O", "quadrupole_coupling_size_MHz": 1.95, "highest_NQR_line_MHz": 0.524}, "O8": {"Vzz_1e21_V_per_m2": -4.25, "asymmetry": 0.14, "isotope": "17O", "quadrupole_coupling_size_MHz": 2.63, "highest_NQR_line_MHz": 0.786}, "O9": {"Vzz_1e21_V_per_m2": 3.92, "asymmetry": 0.18, "isotope": "17O", "quadrupole_coupling_size_MHz": 2.43, "highest_NQR_line_MHz": 0.724}, "O10": {"Vzz_1e21_V_per_m2": 3.91, "asymmetry": 0.08, "isotope": "17O", "quadrupole_coupling_size_MHz": 2.42, "highest_NQR_line_MHz": 0.724}, "O11": {"Vzz_1e21_V_per_m2": -5.03, "asymmetry": 0.58, "isotope": "17O", "quadrupole_coupling_size_MHz": 3.11, "highest_NQR_line_MHz": 0.883}, "O12": {"Vzz_1e21_V_per_m2": 4.81, "asymmetry": 0.37, "isotope": "17O", "quadrupole_coupling_size_MHz": 2.98, "highest_NQR_line_MHz": 0.87}}}, "structure": {"cell": {"a": 5.845, "b": 6.562, "c": 6.577, "alpha": 83.76, "beta": 76.05, "gamma": 75.6}, "sites": [["Cu", "1a", 0, 0, 0], ["Co", "1a", 0.5035, 0.8359, 0.1631], ["V", "1a", 0.0143, 0.5289, 0.8769], ["V", "1a", 0.4853, 0.3073, 0.2942], ["V", "1a", 0.5182, 0.7083, 0.6917], ["V", "1a", 0.9916, 0.1203, 0.4715], ["O", "1a", 0.023, 0.2927, 0.9972], ["O", "1a", 0.1, 0.9509, 0.2739], ["O", "1a", 0.1917, 0.2873, 0.4383], ["O", "1a", 0.3063, 0.5448, 0.7362], ["O", "1a", 0.4227, 0.8832, 0.8756], ["O", "1a", 0.4676, 0.5412, 0.1719], ["O", "1a", 0.5276, 0.833, 0.4597], ["O", "1a", 0.5855, 0.1239, 0.1181], ["O", "1a", 0.6995, 0.2656, 0.4555], ["O", "1a", 0.8141, 0.5635, 0.7085], ["O", "1a", 0.9012, 0.7262, 0.0472], ["O", "1a", 0.983, 0.9986, 0.7068]], "relaxed_in": "r²SCAN+U (U = 2.3 eV on Co and 1 eV on V)", "starting_structure": "a calculated one from the Alexandria database"}, "ground_state": {"method": "r²SCAN+U", "program": "dft", "energy_above_hull_meV_per_atom": 9, "magnetic_order": "antiferromagnetic", "kind_of_order_is_decided_in_this_method": false}, "notes_on_the_results": {"notes": ["By Löwdin's projections, Cu's d orbitals hold 9.21 electrons, and dxy + dx²−y² − (dxz + dyz)/2 − dz² is −0.64, with z along the axis of Vzz. These counts move charge from anions to cations, so they compare only between sites with like neighbours, and to about 0.03 electron. A positive imbalance makes Vzz more positive, but uneven p orbitals, which aren't counted, often outweigh it.", "Where the asymmetry is near 1, Vzz's sign and axis say little.", "The remaining notes are on the crystal's structure and ground state.", "The crystal's structure is within 0.1 Å of space group C2.", "The crystal's relaxation began in space group C2 with 18 atoms in the primitive cell, and didn't keep that symmetry.", "The magnetic order is undecided, since the lowest states are too close to rank with confidence.", "The gap depends on the order: in r²SCAN+U and on the same k-points, another state, with a net moment of 4.0 μB per formula unit, has a gap that is 0.08 eV narrower.", "The electrons with a U may settle in several states, and this is the lowest that a search found in this cell.", "The crystal has moments on Cu, which has no U, and in our tests on such compounds the gap in r²SCAN+U was typically a third of HSE06's."]}, "run_times": {"this_property": ["r²SCAN+U single point with electric field gradients (36 atoms, 105 k-points, spin-polarised): 4.1 min on 16 vCPUs (AMD EPYC).", "r²SCAN+U single point (36 atoms, 105 k-points, spin-polarised): 2.7 min on 16 vCPUs (AMD EPYC).", "Together these used 1.8 vCPU-hours."]}}